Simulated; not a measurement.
{"material": "amorphous SiO₂/largely crystalline HfO₂ with an oxide layer of 75% Te and 25% Ga", "family": "dipole layers between amorphous silica and largely crystalline hafnia", "design": {"dopant": "Ga", "codopant": "Te", "share": 75}, "added_cations_1e14_per_cm2": {"Ga": 1.81, "Te": 5.44}, "method": "Learned potentials made this structure. NEP89 quenched the two films, and PET-MAD relaxed them, and then, with every mass set to 25 u, melted the middle of the stack at 5000 K, held it at 3200 K for 4.5 ps, cooled it to 1400 K in 9 ps and then to 100 K, and relaxed it. r²SCAN at 500 eV (PAW, Γ point, dipole correction) then relaxed it for up to 12 steps, towards 0.12 eV/Å. Atoms tagged 0 stayed where the potentials put them, and those tagged 2 moved as one body. The undoped stacks' and crystalline oxides' values were calculated beforehand in the DFT code, with the same PAW files. A threshold shift is the vacuum step of a blank, which is the same stack with a layer of HfO₂, less this stack's.", "check_against_measurements": "This method missed its check: for six elements, differences between mean shifts were 0.32 V off, where 0.25 was allowed and predicting no change gives 0.44. That supports a large change's direction, and not its size. The other quantities are unchecked. No measured shift was compared for Ga. No measured shift was compared for Te.", "limits": "There is no silicon channel, gate metal or fixed charge, and the layer was put at the interface by hand. The potentials have no explicit long-range electrostatics. PET-MAD's energies favour large dipoles more than r²SCAN's do, so it probably exaggerates differences between layers. The slab's free faces can set its gap. The melt's height is fixed by an assumed volume for each oxide, which the added thickness mostly repeats.", "note": "This is one small glass. Its step scatters from glass to glass by 0.6 to 1.2 V, depending on the layer, so only the mean of many is a prediction. A state's shares are as the DFT code divides it among the atoms, and another division would give other shares.", "zero_of_the_shifts": "The blank only adds HfO₂ to HfO₂, which should shift nothing, yet its vacuum step lies 0.26 ± 0.05 V from that of the stack with no layer, for an unknown cause. So the zero of these shifts is unsure by about that much, and those from the blank were mostly more negative than the measured ones.", "threshold_shift_of_all_cells_V": {"mean": -0.64, "standard_error": 0.068, "cells": 127, "mean_from_the_stack_with_no_layer": -0.374}, "r2SCAN": {"vacuum_step_hafnia_less_silica_eV": 0.211, "slab_gap_eV": 2.693, "highest_filled_state_shares": {"O": 0.95, "Si": 0.0, "Hf": 0.05, "Te": 0.0, "Ga": 0.0}, "lowest_empty_state_shares": {"O": 0.48, "Si": 0.03, "Hf": 0.01, "Te": 0.49, "Ga": 0.0}, "threshold_shift_V": -1.837, "largest_force_left_eV_per_angstrom": 0.833, "dopants": {"Ga": {"effective_coordination_number": 4.24, "oxygen_bond_angstrom": 1.881, "share_of_its_oxygens_on_Si": 0.0, "share_of_its_oxygens_on_Hf": 0.62}, "Te": {"effective_coordination_number": 3.24, "oxygen_bond_angstrom": 1.912, "share_of_its_oxygens_on_Si": 0.33, "share_of_its_oxygens_on_Hf": 0.33}}, "Si_O_Si_bridges": 45, "oxygens_on_one_Si": 6, "O_O_bonds": 0}, "structure_from_the_learned_potentials": {"cell_angstrom": [10.5, 10.5, 30.0], "elements": "O O O Si O Si Si Si O O O O O O Si O Si Si O O O O O O Si O Si O O Si Si Si O Si O O O Si Si O O O O O O O O Si O O O Si O Si O O O O O O Si O Si O Si O Si O Si O Si O O O O O O O Hf O O O O O O Hf Hf Hf O Hf O Hf O O Hf O O O O O O O O O O Hf O O Hf O O O O Hf O Hf Hf O O O O Hf O Hf O O Hf O O O Hf Hf O O Hf Hf Hf Hf O Hf Hf O O Hf Te O O Ga O Te Te O O O O O O O O Ga O O O Te Te Te O", "tags": "10100011111111100111100011000101010111110011101110101110000000100111000011211211212212221111122212121121122211221111222221211221111121222221222111111111111111111111111", "positions_angstrom": [[3.122, 5.924, 15.546], [4.009, 0.845, 5.883], [3.172, 3.559, 10.453], [4.506, 9.771, 5.998], [3.148, 3.468, 6.35], [2.521, 4.906, 6.947], [3.072, 5.103, 9.911], [8.282, 3.073, 8.956], [5.28, 0.199, 12.233], [7.672, 6.691, 14.553], [9.601, 2.613, 12.739], [0.312, 5.816, 18.872], [1.533, 5.497, 10.184], [7.014, 6.6, 10.884], [5.653, 1.773, 12.01], [4.399, 2.02, 8.243], [7.486, 9.611, 6.189], [5.488, 2.984, 9.062], [1.716, 2.346, 12.437], [3.26, 0.931, 10.797], [8.514, 4.279, 15.128], [7.993, 0.663, 6.048], [10.472, 0.589, 6.432], [8.596, 8.468, 5.775], [4.281, 10.156, 11.038], [3.278, 8.948, 11.45], [9.773, 7.464, 6.331], [3.448, 8.718, 5.286], [9.188, 4.302, 8.46], [3.062, 2.366, 11.553], [3.411, 1.947, 6.945], [7.41, 5.115, 14.292], [0.634, 7.739, 5.441], [0.548, 3.216, 13.186], [2.069, 1.305, 7.604], [0.892, 9.454, 12.571], [9.672, 6.255, 11.118], [8.475, 7.366, 11.098], [0.694, 5.888, 11.515], [6.844, 2.956, 8.207], [2.666, 6.396, 6.238], [0.243, 10.16, 8.828], [8.852, 8.461, 9.942], [5.664, 4.62, 9.467], [0.694, 3.287, 14.771], [9.349, 5.873, 6.258], [5.395, 9.763, 9.926], [1.738, 8.459, 11.613], [1.01, 8.221, 10.19], [8.902, 1.745, 8.326], [5.725, 2.158, 10.441], [9.834, 4.478, 6.972], [4.153, 6.112, 10.661], [8.194, 3.168, 12.173], [0.651, 4.692, 12.566], [1.863, 9.152, 7.127], [10.144, 7.732, 7.908], [6.03, 9.548, 5.416], [9.42, 3.087, 6.166], [0.948, 4.583, 7.12], [9.185, 1.55, 6.726], [3.348, 5.159, 8.304], [5.681, 6.186, 9.981], [7.209, 9.273, 7.752], [2.166, 7.961, 6.012], [8.264, 3.173, 10.564], [10.29, 8.657, 9.207], [7.728, 4.607, 12.76], [1.078, 0.036, 7.488], [4.611, 9.432, 7.595], [5.838, 8.989, 8.55], [5.655, 7.423, 8.938], [8.179, 0.545, 17.813], [3.493, 9.926, 19.722], [1.683, 4.289, 24.661], [6.229, 2.5, 18.794], [1.452, 8.078, 18.658], [4.122, 0.78, 24.711], [10.067, 0.991, 18.611], [8.853, 2.148, 19.811], [1.718, 2.542, 22.704], [5.914, 7.714, 21.079], [1.682, 0.788, 24.657], [6.935, 7.783, 24.662], [1.105, 0.835, 20.852], [5.56, 4.283, 23.188], [0.311, 4.285, 23.186], [8.228, 6.032, 24.286], [0.603, 2.848, 18.928], [7.092, 2.554, 20.666], [3.079, 7.642, 20.696], [1.818, 6.078, 20.399], [3.013, 4.457, 20.741], [4.125, 4.282, 24.712], [5.559, 0.781, 23.189], [9.372, 0.784, 24.714], [1.59, 8.467, 15.812], [1.72, 9.533, 22.703], [9.55, 2.154, 16.641], [9.375, 4.284, 24.711], [8.558, 6.432, 19.795], [0.252, 0.336, 14.641], [9.691, 2.536, 22.896], [8.748, 9.229, 14.749], [8.146, 4.295, 20.962], [8.226, 9.531, 24.287], [9.696, 9.537, 22.898], [4.443, 2.531, 22.898], [4.688, 8.075, 19.496], [0.516, 4.323, 21.075], [6.97, 6.034, 22.702], [9.694, 6.034, 22.892], [0.458, 7.684, 21.036], [4.375, 4.332, 19.194], [2.918, 5.678, 18.594], [9.576, 4.334, 19.592], [8.225, 2.533, 24.288], [4.444, 9.53, 22.895], [6.971, 9.528, 22.705], [6.934, 4.286, 24.658], [1.684, 7.782, 24.655], [4.858, 0.785, 19.176], [1.72, 6.03, 22.699], [9.888, 7.728, 19.031], [5.988, 9.553, 18.797], [4.445, 6.031, 22.895], [0.308, 0.787, 23.188], [5.766, 1.013, 20.994], [1.1, 0.35, 17.362], [5.681, 4.176, 20.931], [1.659, 9.346, 20.463], [1.852, 2.711, 20.546], [9.376, 7.782, 24.708], [10.201, 9.718, 19.55], [0.311, 7.783, 23.183], [5.563, 7.781, 23.188], [2.975, 6.031, 24.284], [2.974, 2.533, 24.287], [4.124, 7.781, 24.712], [6.866, 5.971, 20.639], [2.976, 9.53, 24.286], [6.968, 2.532, 22.705], [6.931, 0.782, 24.658], [2.511, 7.11, 17.191], [4.722, 2.436, 16.012], [3.538, 2.339, 19.501], [8.694, 8.222, 17.616], [7.346, 9.402, 17.529], [1.619, 6.993, 12.302], [9.642, 10.014, 13.264], [4.166, 5.778, 14.028], [8.577, 8.256, 12.441], [4.434, 3.838, 17.196], [6.599, 2.326, 15.928], [4.085, 8.01, 17.56], [7.071, 2.091, 12.683], [4.436, 0.957, 17.131], [6.39, 8.942, 15.996], [8.506, 4.073, 17.807], [7.623, 2.34, 17.465], [5.821, 4.825, 14.62], [5.501, 6.087, 19.131], [4.937, 7.457, 13.94], [9.987, 3.943, 16.32], [6.896, 8.447, 14.287], [1.78, 10.314, 15.728], [4.346, 2.588, 12.571]]}, "structure_after_r2SCAN": {"cell_angstrom": [10.5, 10.5, 30.0], "elements": "O O O Si O Si Si Si O O O O O O Si O Si Si O O O O O O Si O Si O O Si Si Si O Si O O O Si Si O O O O O O O O Si O O O Si O Si O O O O O O Si O Si O Si O Si O Si O Si O O O O O O O Hf O O O O O O Hf Hf Hf O Hf O Hf O O Hf O O O O O O O O O O Hf O O Hf O O O O Hf O Hf Hf O O O O Hf O Hf O O Hf O O O Hf Hf O O Hf Hf Hf Hf O Hf Hf O O Hf Te O O Ga O Te Te O O O O O O O O Ga O O O Te Te Te O", "tags": "10100011111111100111100011000101010111110011101110101110000000100111000011211211212212221111122212121121122211221111222221211221111121222221222111111111111111111111111", "positions_angstrom": [[3.403, 4.729, 15.869], [4.009, 0.845, 5.883], [3.417, 3.51, 10.328], [4.506, 9.771, 5.998], [3.148, 3.468, 6.35], [2.521, 4.906, 6.947], [3.147, 5.082, 9.934], [8.261, 3.075, 8.939], [5.281, 0.123, 12.235], [7.827, 6.134, 14.867], [9.727, 2.459, 12.508], [0.694, 4.508, 19.24], [1.628, 5.335, 10.401], [7.078, 6.592, 10.892], [5.724, 1.671, 11.984], [4.399, 2.02, 8.243], [7.486, 9.611, 6.189], [5.485, 2.976, 9.084], [1.812, 2.441, 12.229], [3.317, 0.896, 10.73], [8.518, 3.626, 15.363], [7.993, 0.663, 6.048], [10.472, 0.589, 6.432], [8.596, 8.468, 5.775], [4.28, 10.103, 11.044], [3.238, 8.946, 11.496], [9.773, 7.464, 6.331], [3.448, 8.718, 5.286], [9.188, 4.302, 8.46], [3.186, 2.346, 11.453], [3.411, 1.947, 6.945], [7.554, 4.586, 14.513], [0.634, 7.739, 5.441], [0.606, 3.081, 13.094], [2.069, 1.305, 7.604], [0.566, 9.486, 12.113], [9.728, 6.169, 11.178], [8.558, 7.307, 11.182], [0.73, 5.819, 11.672], [6.828, 2.947, 8.184], [2.666, 6.396, 6.238], [0.243, 10.16, 8.828], [8.983, 8.422, 10.061], [5.729, 4.626, 9.458], [0.736, 2.776, 14.63], [9.349, 5.873, 6.258], [5.399, 9.726, 9.932], [1.678, 8.461, 11.53], [1.189, 8.1, 10.014], [8.902, 1.745, 8.326], [5.786, 2.089, 10.415], [9.834, 4.478, 6.972], [4.215, 6.106, 10.665], [8.275, 3.022, 12.132], [0.64, 4.662, 12.778], [1.863, 9.152, 7.127], [10.144, 7.732, 7.908], [6.03, 9.548, 5.416], [9.42, 3.087, 6.166], [0.948, 4.583, 7.12], [9.185, 1.55, 6.726], [3.348, 5.159, 8.304], [5.739, 6.184, 9.988], [7.209, 9.273, 7.752], [2.166, 7.961, 6.012], [8.216, 3.204, 10.536], [10.365, 8.628, 9.226], [7.902, 4.385, 12.922], [1.078, 0.036, 7.488], [4.611, 9.432, 7.595], [5.838, 8.989, 8.55], [5.655, 7.423, 8.938], [8.732, -0.618, 18.156], [3.867, 8.613, 20.083], [2.043, 2.956, 25.045], [6.662, 1.111, 19.123], [1.813, 6.82, 19.042], [4.482, -0.553, 25.095], [10.482, -0.371, 19.28], [9.257, 0.777, 20.359], [2.078, 1.21, 23.088], [6.291, 6.392, 21.46], [2.042, -0.544, 25.041], [7.295, 6.451, 25.046], [1.476, -0.484, 21.12], [5.92, 2.95, 23.572], [0.672, 2.953, 23.569], [8.588, 4.699, 24.669], [0.98, 1.501, 19.325], [7.445, 1.231, 21.041], [3.467, 6.326, 21.07], [2.183, 4.753, 20.831], [3.4, 3.147, 21.167], [4.485, 2.949, 25.096], [5.919, -0.552, 23.573], [9.733, -0.548, 25.097], [1.845, 7.12, 16.267], [2.08, 8.201, 23.087], [9.564, 1.13, 16.166], [9.736, 2.951, 25.095], [8.896, 5.12, 20.095], [0.927, -1.138, 14.667], [10.051, 1.204, 23.279], [8.91, 8.577, 15.06], [8.519, 2.982, 21.255], [8.586, 8.199, 24.671], [10.056, 8.204, 23.282], [4.803, 1.199, 23.282], [5.09, 6.794, 19.877], [0.878, 3.002, 21.437], [7.33, 4.702, 23.086], [10.054, 4.702, 23.276], [0.84, 6.314, 21.421], [4.736, 3.053, 19.603], [3.272, 4.37, 19.017], [9.973, 2.991, 19.904], [8.585, 1.201, 24.672], [4.805, 8.198, 23.279], [7.331, 8.196, 23.088], [7.294, 2.953, 25.042], [2.044, 6.45, 25.039], [5.215, -0.496, 19.548], [2.081, 4.698, 23.083], [10.25, 6.41, 19.408], [6.41, 8.304, 19.221], [4.805, 4.699, 23.279], [0.669, -0.545, 23.572], [6.088, -0.282, 21.368], [1.114, -0.94, 17.614], [6.055, 2.859, 21.297], [2.065, 7.983, 20.867], [2.237, 1.414, 20.945], [9.736, 6.449, 25.092], [10.523, 8.328, 20.088], [0.672, 6.45, 23.567], [5.923, 6.448, 23.572], [3.336, 4.698, 24.668], [3.335, 1.201, 24.67], [4.485, 6.448, 25.096], [7.248, 4.651, 21.017], [3.336, 8.198, 24.67], [7.328, 1.2, 23.089], [7.292, -0.55, 25.042], [2.867, 5.786, 17.619], [4.963, 1.204, 16.4], [3.913, 1.059, 19.886], [9.09, 7.002, 17.984], [7.815, 8.254, 17.99], [1.534, 7.058, 12.35], [9.759, 9.569, 13.641], [4.369, 5.128, 14.346], [8.618, 8.115, 12.595], [4.82, 2.609, 17.586], [6.816, 1.061, 16.221], [4.448, 6.681, 17.958], [7.165, 1.927, 12.623], [4.677, -0.267, 17.506], [6.694, 8.136, 16.522], [8.91, 2.648, 18.12], [7.997, 1.031, 17.652], [5.993, 4.166, 14.781], [5.876, 4.783, 19.516], [5.015, 6.84, 14.627], [10.046, 2.896, 16.329], [7.047, 7.873, 14.744], [2.082, 8.94, 16.166], [4.432, 2.528, 12.524]]}, "run_times": ["melt and quench of 2 cells with the learned potential PET-MAD, 64 runs (167 atoms): 2,304 to 5,700 s each on 4 vCPUs (AMD EPYC, Intel Xeon).", "r²SCAN relaxation, 128 runs (167 atoms): 124 to 1,288 s each on 16 vCPUs (AMD EPYC, Intel Xeon).", "HSE06 single point, 3 runs (167 atoms): 437 to 602 s each on 16 vCPUs (AMD EPYC)."]}